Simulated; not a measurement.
{"formula": "LuY7O12", "space_group": "I2_12_12_1", "property": "large polarons", "method": {"name": "r²SCAN, by Fröhlich's model and Feynman's solution of it, from the band masses, the Born charges and the vibrations at Γ", "program": "dft", "known_error": "In our tests on six simple semiconductors and halides, the electrons' coupling lay within 20% of the value that follows from measurements in five (listed by Devreese, arXiv:cond-mat/0004497) and was half of it in CuCl (whose measured phonon we took from memory), and holes, edges of d or f bands and compounds of Pb, Bi or Po weren't tested."}, "notes": ["r²SCAN puts lutetium's filled 4f level too high, which may make the holes too heavy. In our tests on 66 wide-gap oxides of Lu, their conductivity mass in r²SCAN was typically 1.5 times that on HSE06's bands, and in 20 it was over twice that.", "Masses are in electron masses, at the polar phonons' energy from each band edge, and α is the Fröhlich coupling. The model leaves out short-range forces, which can trap a carrier whatever its α.", "Here k is in the reciprocal vectors of the cell that is given.", "The remaining notes are on the crystal's structure and ground state.", "The gap in r²SCAN is typically 20 to 30% too narrow, by our tests."], "structure": {"cell": {"a": 10.577, "b": 10.575, "c": 10.584}, "sites": [["Lu", "4a", 0.033, 0, 0.25], ["Y", "4a", 0.5325, 0, 0.25], ["Y", "4b", 0.25, 0.0313, 0], ["Y", "4b", 0.25, 0.5325, 0], ["Y", "4c", 0, 0.25, 0.4664], ["Y", "4c", 0, 0.25, 0.9685], ["Y", "8d", 0.2485, 0.2502, 0.2491], ["O", "8d", 0.1069, 0.1487, 0.1215], ["O", "8d", 0.1101, 0.3478, 0.6199], ["O", "8d", 0.1181, 0.3929, 0.3466], ["O", "8d", 0.1205, 0.1093, 0.8487], ["O", "8d", 0.1512, 0.1199, 0.3894], ["O", "8d", 0.1518, 0.3796, 0.8912]], "relaxed_in": "r²SCAN", "starting_structure": "a guess, made by putting other elements into another crystal's structure, and relaxing or resizing it with learned potentials"}, "values": {"electron_frohlich_coupling": 1.9, "electron_polaron_binding_meV": 142, "electron_polaron_mass_m_e": 0.82, "hole_frohlich_coupling": null, "hole_polaron_binding_meV": null, "hole_polaron_mass_m_e": null, "mean_longitudinal_polar_phonon_meV": 73}, "ground_state": {"method": "r²SCAN", "program": "dft", "energy_above_hull_meV_per_atom": 1, "magnetic_order": "none"}, "notes_on_the_results": {"notes": ["ε∞ is 3.76 and ε₀ is 12.8, and 1/ε∞ − 1/ε₀, as a mean over directions, is 0.187. The longitudinal polar modes that screen most lie at about 72 meV.", "Electrons, at Γ: the conductivity mass is 0.57, and α uses ⟨√m⟩² = 0.55. Summed over the polar modes, α is 1.90, and with a mean phonon of 73 meV the length √(ħ/2mω) is 9.8 Å. The polaron is bound by 142 meV, and its mass is 0.82.", "Holes, at a point near k = (0, 0, 0.38): the conductivity mass is 4.7, and α uses ⟨√m⟩² = 4.5. Summed over the polar modes, α is 5.47, and with a mean phonon of 73 meV the length √(ħ/2mω) is 3.4 Å. The polaron is bound by 431 meV, and its mass is 33. With the band's anisotropy, the coupling adds to the polaron's mass, to first order, as α = 6.77 would in a round band. By direction and band, the masses run from about 1.5 to 10 or more, so one mass stands for them only roughly. The polaron's mass is unsure, since at so strong a coupling it rises steeply with any error in α, and the carrier may trap itself. Many carriers would lie further from the edge than the band was followed, so the conductivity mass and the polaron's mass are rough. None of these numbers for the holes counts as a value, since in some directions their band turns back short of the energy at which its mass is fitted, so that the fitted masses jump from one direction to the next, and since in r²SCAN another valley at a point near k = (0, 0.39, 0), or a flat stretch of the band, lies within 0.05 eV of their edge, and the model leaves that out.", "Each band within 0.12 eV of an edge is calculated out to 0.4 Å⁻¹ from it, and interpolated smoothly between the calculated directions. The conductivity mass is from the carriers' mean squared speed in those bands, by Boltzmann's weights. Their kT is set to two fifths of the phonons' energy, so that a parabolic band's current would be carried at that energy.", "For the coupling and the range of masses, a band is taken as a parabola in each direction, which understates α and the polaron's mass where it flattens further out. Where it doesn't reach the phonons' energy, the parabola is fitted where it comes nearest to that, and is rough. In the coupling, a split-off band counts by its Boltzmann factor at 300 K, or is left out if it's over 0.04 eV away and flat in some direction. A polaron's mass is the conductivity mass times the factor that Feynman's whole solution gives for the ellipsoid that best fits its band."]}, "run_times": {"this_property": ["r²SCAN DFPT Γ-point phonons, permittivity and Born charges with their ground state (40 atoms, 3×3×3 k-mesh, further k-points of its own for the field's response): 5.7 min on 16 vCPUs (AMD EPYC).", "r²SCAN single point with band energies, 4 runs (40 atoms, 3×3×3 k-mesh): from 25 s (bands at 15 k-points) to 91 s (bands at 105 k-points) on 16 vCPUs (AMD EPYC), summing to 3.4 min.", "Together these used 2.4 vCPU-hours."]}}